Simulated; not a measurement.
{"material": "amorphous La₂₇Te₇₃ oxide", "nominal_atomic_percent": {"La": 9.42, "O": 65.1, "Te": 25.48}, "how_its_cells_were_made": "The learned potential PET-MAD-S 1.6 cooled 6 melts of about 102 atoms (starting temperature 3200 to 4000 K) at 70 to 88 K/ps, with its pressure corrected to DFT's, to 45% of their starting temperature, and then to 300 K in a few ps. VASP, in r²SCAN+rVV10 without spin, then relaxed each glass's atoms and volume at 0 K. Springs kept the hot anions from pairing. So fast a quench leaves more disorder than a real glass has, and the composition may really crystallise or unmix.", "cell": "Number 1 of 6. One cell's values scatter about the glass's.", "atoms_in_the_cell": {"La": 10, "O": 67, "Te": 26}, "structure": {"method": "A learned potential's quench, last relaxed in r²SCAN+rVV10 by our DFT code.", "cubic_cell_side_angstrom": 12.067, "positions_angstrom": {"La": [[8.52, 7.46, 7.9], [11.58, 11.84, 5.09], [3.46, 4.54, 0.07], [7.41, 3.82, 1.3], [8.62, 6.05, 4.1], [11.47, 1.09, 11.14], [5.88, 0.16, 2.41], [1.99, 10.79, 2.04], [9.43, 4.09, 9.59], [5.5, 3.32, 8.5]], "O": [[1.23, 0.75, 0.93], [9.83, 6.48, 6.08], [4.21, 0.38, 5.31], [11.08, 1.3, 7.22], [12.01, 10.62, 0.07], [11.56, 11.01, 2.79], [5.87, 1.57, 10.25], [10.67, 7.7, 0.32], [9.6, 7.98, 2.89], [4.82, 3.38, 1.79], [5.82, 5.92, 0.73], [7.21, 5.44, 8.71], [2.28, 5.84, 10.23], [1.19, 4.95, 7.83], [2.9, 8.21, 5.43], [11.58, 3.0, 9.44], [11.27, 5.25, 11.14], [8.85, 5.84, 1.42], [8.6, 3.63, 5.12], [5.64, 8.87, 0.5], [3.35, 8.34, 9.88], [4.17, 11.55, 0.85], [7.94, 2.25, 7.58], [9.33, 1.63, 9.64], [11.11, 3.84, 6.79], [3.78, 5.6, 3.09], [6.34, 11.18, 4.98], [9.15, 6.7, 10.29], [6.87, 1.6, 0.79], [7.2, 6.81, 5.84], [9.97, 0.29, 0.7], [5.97, 3.32, 6.13], [1.47, 5.17, 1.61], [5.01, 4.86, 10.33], [4.2, 10.54, 3.32], [9.69, 3.33, 11.94], [2.94, 2.6, 10.92], [12.01, 2.1, 3.06], [10.68, 5.94, 8.41], [11.53, 10.3, 6.86], [7.53, 11.68, 8.97], [1.71, 8.46, 2.82], [6.52, 11.19, 11.9], [7.83, 9.7, 6.97], [3.51, 6.92, 0.34], [5.43, 8.13, 7.49], [9.47, 3.33, 2.57], [2.55, 1.1, 3.28], [6.48, 5.01, 3.39], [7.17, 8.89, 9.49], [1.9, 3.8, 4.07], [7.05, 7.62, 2.46], [1.35, 1.08, 5.81], [0.16, 3.04, 0.44], [3.97, 5.07, 7.82], [7.49, 4.46, 11.09], [7.73, 10.86, 2.74], [3.64, 1.87, 8.3], [5.56, 8.67, 4.72], [2.91, 9.5, 0.19], [1.53, 10.53, 4.61], [11.0, 4.82, 4.18], [6.4, 2.32, 3.63], [10.59, 11.51, 9.34], [1.25, 0.84, 9.42], [10.41, 8.77, 8.91], [9.19, 11.56, 4.98]], "Te": [[10.46, 3.05, 4.14], [2.31, 7.87, 11.32], [2.91, 1.74, 5.09], [6.51, 10.07, 8.26], [10.95, 7.11, 10.6], [9.09, 0.59, 8.1], [3.08, 1.07, 9.88], [0.32, 2.56, 7.83], [11.68, 10.12, 8.7], [5.02, 3.86, 3.61], [5.35, 7.18, 5.9], [10.54, 10.66, 1.23], [8.77, 7.73, 1.24], [11.5, 5.73, 6.71], [1.46, 2.31, 1.93], [10.92, 4.4, 0.81], [1.28, 8.65, 4.63], [6.53, 5.96, 10.47], [8.0, 10.21, 4.48], [1.89, 5.54, 3.38], [4.5, 10.37, 5.14], [5.26, 7.41, 1.77], [7.27, 0.74, 11.19], [2.57, 6.15, 8.37], [4.71, 10.27, 11.62], [7.37, 2.23, 5.56]]}}, "density": {"method": "The volume that VASP's r²SCAN+rVV10 gave after the learned potential's quench.", "known_error": "It was 4% from the measured density (root mean square) in 45 oxide glasses and dense films.", "g_per_cm3": 5.46}, "thermal_conductivity": {"method": "Calculated by the harmonic theory of Allen and Feldman, in r²SCAN+rVV10 without spin, by our plane-wave PAW DFT code. That relaxed the cell's atoms again at its volume, to 0.003 eV/Å, and found its force constants by perturbation theory, at 500 eV and Γ. They were interpolated to 4×4×4 wavevectors, with the long-ranged forces of the Born charges. A mode's diffusivity sums its couplings to the others by the heat flux, and we gave that sum's delta function a Gaussian's standard deviation of 0.8 meV, which is four spacings of the lower half of the modes. The modes have Bose–Einstein statistics, and the structure is frozen at every temperature. Anharmonicity, the long free paths of sound waves, any electrons' heat and a film's interfaces are left out.", "known_error": "It usually reads low, and it failed its check on films. For about 55 bulk oxide glasses at room temperature, it gave a median 0.8 of the measured value, and 0.65 to 1.1 for eight in ten. About a quarter of those were measured as diffusivities, which we multiplied by our own heat capacities. For 19 oxide and nitride films the median was 0.8 too, but that range was 0.5 to 1.6, and it predicted the changes between one laboratory's films no better than assuming none. In–Zn and In–Ga–Zn oxides read 0.45 to 0.75, and no oxide of Hf or Zr could be checked. Other temperatures are nearly unchecked, and the cold values can be much lower still, as Si₃N₄'s was at 100 K.", "cautions": ["Some of these results are doubtful; see the notes after them."], "at_300_k_w_per_m_k": 0.464, "along_x_y_and_z_at_300_k_w_per_m_k": [0.459, 0.464, 0.469], "by_temperature_w_per_m_k": {"100 K": 0.287, "150 K": 0.357, "200 K": 0.405, "250 K": 0.439, "300 K": 0.464, "400 K": 0.495, "500 K": 0.513, "600 K": 0.524}, "notes_on_the_results": {"cautions": ["In this cell, some interpolated modes away from Γ are imaginary, and are left out."]}}, "dielectric_response": {"method": "Perturbation theory in r²SCAN+rVV10 by our DFT code, on a shifted 2×2×2 mesh, with the ions' part from the harmonic modes at Γ. One soft mode can dominate that part in a cell.", "known_error": "These weren't themselves checked against measurements. In 356 oxide cells both constants were a median 2% above those of a method in VASP, whose static constant erred by about 25% against measured oxides. That one was 1.6 to 1.8 times too high for five of nine films with much La or Zr, and only 0.4 to 0.6 of the four highest measured constants, those of Nb₂O₅, SrTa₂O₆, LaLuO₃ and a bismuth borate.", "electronic_dielectric_constant": 4.12, "static_dielectric_constant": 22.6, "mean_born_charges_e": {"La": 4.32, "O": -2.14, "Te": 3.86}}, "run_times": ["r²SCAN+rVV10 relaxation, perturbation theory with a field and Allen–Feldman sums in our DFT code (103 atoms): 1,078 s on 16 vCPUs (AMD EPYC)."]}